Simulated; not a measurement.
{"material": "amorphous Sn₇₆In₂₄ oxide", "family": "amorphous oxide semiconductors", "design": {"base": "Sn", "second": "In", "second_percent": 24, "third": null, "third_percent": 0, "fourth": null, "fourth_percent": 0}, "nominal_atomic_percent": {"In": 8.33, "O": 65.28, "Sn": 26.39}, "method": "One cell of this glass, which learned potentials quenched from the melt and DFT then relaxed. One cell's values scatter about the glass's. Springs kept the hot anions from pairing. So fast a quench leaves more disorder than a real glass has, and the composition may really crystallise or unmix. VASP then calculated the cells in r²SCAN+rVV10 at one k-point, without spin. A cell counts as relaxed if no force is over 0.15 eV/Å. A learned potential proposes how the ions follow a strain or a field, and directions in which it slides are pinned. That can leave one cell's modulus a fifth too high. The moduli are Voigt's averages, an upper bound. Neighbours are counted within 1.32 times the cation's usual distance to its three nearest anions, and their means are over the cations. The mean bond length averages each kind of bond's median. The formation energy is from the elements' crystals and molecules, whose runs had their own cutoff and k-meshes, with no correction. The electrons' responses are plain r²SCAN's. The spectrum is of independent electrons on a finer mesh, with the empty bands raised by HSE06's shift. Tauc's line is fitted where α is 30,000 to 200,000 per cm, and no gap is given where it ends well below the cells' lowest transitions. The index is at 633 nm, from ε∞ in a finite field, with that spectrum's dispersion.", "check_against_measurements": {"summary": "Against measurements on dense films and bulk glasses of oxides and oxynitrides, this method's mean error, and its root-mean-square error in a change, were: density 1% low and 5% (45 cases); Young's modulus 18% low and 21% (29 cases); index 1% high and 3% (34 cases); dielectric constant κ 3% low and 37% (76 cases); Tauc gap 13% low and 23% (31 cases, and 1 with no value). Over amorphous materials of all sorts, they were 1% high and 2% for 50 bond lengths, and 1% high and 13% for 53 coordination numbers. No formation energy or thermal conductivity was compared.", "properties": {"density": {"bar": "met", "least_change_taken_as_resolved": "12%"}, "Young's modulus": {"bar": "missed, with an error in a change of 21% (23% among films), against a bar of 11% and 64% for predicting no change", "least_change_taken_as_resolved": "26%"}, "refractive index": {"bar": "missed, with an error in a change of 4.1% among films, against a bar of 3.5% and 19% for predicting no change", "least_change_taken_as_resolved": "7%"}, "dielectric constant κ": {"bar": "missed, with an error in a change of 37% (45% among films), against a bar of 15% and 90% for predicting no change", "least_change_taken_as_resolved": "57%"}, "mean bond length": {"bar": "missed, with an error in a change of 2.7% among films, against a bar of 2% and 22% for predicting no change", "least_change_taken_as_resolved": "4%"}, "mean coordination number": {"bar": "missed, with an error in a change of 13% (15% among films), against a bar of 10% and 69% for predicting no change", "least_change_taken_as_resolved": "17%"}}}, "atoms_in_the_cell": {"In": 8, "O": 64, "Sn": 26}, "density_g_per_cm3": 6.623, "youngs_modulus_gpa": 130.637, "mean_coordination": 5.765, "mean_bond_length_angstrom": 2.089, "formation_energy_ev_per_atom": -1.759, "bulk_modulus_gpa": 138.342, "shear_modulus_gpa": 48.65, "failures": [], "structure_from_the_learned_potential": {"cubic_cell_side_angstrom": 10.818, "positions_angstrom": {"In": [[3.671, 9.207, 3.886], [6.182, 1.117, 8.655], [2.182, 5.601, 0.991], [10.476, 5.574, 9.097], [8.515, 7.978, 6.099], [0.68, 6.917, 4.042], [1.547, 10.778, 0.991], [8.916, 1.47, 6.361]], "O": [[6.894, 2.59, 10.037], [5.95, 8.73, 6.112], [5.889, 8.377, 0.752], [7.443, 6.786, 4.703], [3.413, 4.273, 10.502], [1.849, 0.631, 5.834], [7.669, 4.097, 4.138], [9.947, 5.544, 4.526], [4.944, 4.955, 4.793], [2.417, 9.426, 7.503], [2.629, 9.372, 10.509], [2.083, 1.058, 2.849], [5.263, 2.276, 5.972], [7.205, 2.783, 1.684], [4.381, 2.092, 8.465], [0.028, 9.645, 2.039], [1.609, 4.011, 2.434], [1.87, 8.704, 4.597], [8.814, 8.668, 10.735], [3.666, 4.667, 7.677], [8.062, 3.424, 6.762], [4.972, 0.018, 3.895], [4.54, 2.923, 2.847], [6.808, 5.681, 1.78], [9.477, 2.259, 0.066], [8.434, 0.458, 2.344], [2.165, 5.636, 4.775], [5.789, 0.402, 1.067], [1.837, 1.993, 8.315], [9.862, 0.618, 7.971], [5.279, 7.402, 8.601], [2.484, 6.925, 8.556], [7.908, 9.64, 4.793], [8.926, 6.137, 7.332], [7.929, 8.398, 8.074], [10.4, 0.188, 4.807], [10.331, 2.303, 2.93], [0.572, 5.631, 7.097], [3.485, 1.03, 0.342], [3.779, 7.423, 6.174], [7.261, 0.362, 7.09], [3.72, 5.663, 2.428], [10.418, 2.766, 5.564], [3.72, 6.836, 0.176], [2.542, 2.932, 5.157], [10.258, 8.419, 4.995], [0.325, 7.355, 10.085], [5.016, 10.147, 9.082], [8.521, 5.653, 9.959], [10.673, 8.885, 7.659], [9.071, 7.692, 2.629], [0.248, 10.335, 9.961], [6.048, 5.306, 9.846], [0.609, 4.702, 10.733], [7.735, 0.072, 9.74], [9.159, 4.571, 1.736], [10.199, 3.603, 8.309], [1.169, 2.041, 0.086], [6.288, 5.66, 6.866], [4.447, 10.753, 6.497], [7.532, 1.508, 4.762], [5.049, 7.725, 3.522], [0.868, 6.938, 1.988], [3.502, 9.926, 1.951]], "Sn": [[4.452, 8.955, 7.521], [7.428, 4.319, 0.261], [8.345, 2.41, 3.242], [0.962, 1.791, 4.37], [6.375, 3.878, 5.775], [10.755, 1.892, 9.218], [0.849, 9.701, 6.032], [3.395, 1.735, 6.695], [5.525, 6.856, 5.298], [4.221, 1.106, 2.309], [4.602, 9.738, 0.172], [10.257, 7.96, 0.998], [9.206, 9.688, 9.073], [7.211, 6.486, 8.566], [2.495, 5.92, 6.733], [3.301, 4.21, 3.721], [4.143, 5.805, 9.297], [8.358, 5.814, 3.204], [7.644, 1.136, 0.56], [9.364, 9.765, 3.451], [1.448, 8.69, 9.086], [0.016, 3.386, 1.288], [3.011, 2.476, 9.882], [5.151, 6.825, 1.67], [9.805, 4.526, 6.367], [6.259, 10.785, 5.409]]}}, "structure_relaxed_by_dft": {"cubic_cell_side_angstrom": 10.804, "positions_angstrom": {"In": [[3.67, 9.208, 3.899], [6.181, 1.125, 8.637], [2.172, 5.612, 0.978], [10.462, 5.571, 9.084], [8.506, 7.959, 6.084], [0.692, 6.906, 4.044], [1.545, 10.76, 0.99], [8.913, 1.462, 6.344]], "O": [[6.878, 2.604, 10.025], [5.927, 8.725, 6.092], [5.905, 8.365, 0.755], [7.428, 6.777, 4.691], [3.4, 4.277, 10.486], [1.843, 0.632, 5.832], [7.669, 4.094, 4.146], [9.936, 5.536, 4.519], [4.941, 4.944, 4.781], [2.405, 9.414, 7.496], [2.634, 9.364, 10.487], [2.084, 1.044, 2.854], [5.263, 2.275, 5.99], [7.181, 2.786, 1.694], [4.367, 2.079, 8.47], [0.013, 9.637, 2.022], [1.606, 4.003, 2.432], [1.868, 8.693, 4.603], [8.79, 8.614, 10.683], [3.668, 4.646, 7.662], [8.053, 3.411, 6.758], [4.974, 0.03, 3.889], [4.536, 2.913, 2.846], [6.797, 5.665, 1.783], [9.457, 2.255, 0.068], [8.429, 0.458, 2.334], [2.172, 5.626, 4.766], [5.789, 0.395, 1.062], [1.822, 1.998, 8.302], [9.873, 0.607, 7.948], [5.27, 7.402, 8.592], [2.476, 6.903, 8.545], [7.891, 9.622, 4.785], [8.908, 6.129, 7.322], [7.904, 8.394, 8.052], [10.377, 0.192, 4.798], [10.318, 2.309, 2.932], [0.571, 5.623, 7.08], [3.482, 1.043, 0.349], [3.77, 7.409, 6.17], [7.264, 0.354, 7.083], [3.716, 5.652, 2.412], [10.416, 2.768, 5.559], [3.721, 6.85, 0.171], [2.547, 2.932, 5.155], [10.245, 8.405, 4.986], [0.349, 7.326, 10.089], [5.023, 10.134, 9.068], [8.514, 5.647, 9.951], [10.651, 8.857, 7.646], [9.033, 7.692, 2.616], [0.239, 10.293, 9.959], [6.039, 5.301, 9.844], [0.618, 4.681, 10.706], [7.747, 0.09, 9.721], [9.154, 4.576, 1.723], [10.177, 3.599, 8.299], [1.158, 2.027, 0.092], [6.276, 5.658, 6.867], [4.437, 10.747, 6.483], [7.511, 1.505, 4.752], [5.034, 7.715, 3.515], [0.849, 6.92, 1.99], [3.505, 9.898, 1.95]], "Sn": [[4.441, 8.951, 7.51], [7.422, 4.319, 0.264], [8.334, 2.408, 3.241], [0.965, 1.795, 4.365], [6.368, 3.879, 5.777], [10.728, 1.897, 9.206], [0.841, 9.692, 6.029], [3.389, 1.74, 6.692], [5.513, 6.847, 5.288], [4.222, 1.097, 2.299], [4.605, 9.709, 0.169], [10.232, 7.951, 0.992], [9.188, 9.673, 9.047], [7.201, 6.492, 8.562], [2.495, 5.902, 6.723], [3.299, 4.207, 3.709], [4.143, 5.8, 9.285], [8.352, 5.808, 3.198], [7.63, 1.141, 0.561], [9.34, 9.751, 3.442], [1.444, 8.671, 9.079], [0.018, 3.383, 1.289], [2.998, 2.476, 9.875], [5.15, 6.819, 1.671], [9.786, 4.522, 6.353], [6.256, 10.769, 5.405]]}}, "run_times": ["melt and quench on the learned potential PET-MAD-S 1.6 (with VASP's single points, to correct its pressure), 6 runs (98 atoms): 2,237 to 4,654 s each on 16 vCPUs (AMD EPYC, Intel Xeon).", "r²SCAN+rVV10 relaxation in VASP, 6 runs (98 atoms): 396 to 802 s each on 16 vCPUs (AMD EPYC, Intel Xeon).", "r²SCAN response to a field in VASP, 4 runs (98 atoms): 1,389 to 2,917 s each on 16 vCPUs (AMD EPYC, Intel Xeon).", "r²SCAN+rVV10 force constants in VASP, 4 runs (98 atoms): 801 to 1,563 s each on 16 vCPUs (AMD EPYC, Intel Xeon).", "r²SCAN+rVV10 elastic constants in VASP, 6 runs (98 atoms): 1,155 to 1,845 s each on 16 vCPUs (AMD EPYC, Intel Xeon).", "HSE06 levels in VASP, 4 runs (98 atoms): 302 to 434 s each on 16 vCPUs (AMD EPYC).", "r²SCAN optical spectrum in VASP, 4 runs (98 atoms): 1,200 to 1,929 s each on 16 vCPUs (AMD EPYC)."]}